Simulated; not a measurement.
{"formula": "La(SO4)Cl", "space_group": "P2_1/c", "property": "electronic permittivity and Born charges", "method": {"name": "HSE06 perturbation theory, with the ions held, on the structure from r²SCAN", "program": "dft", "known_error": "In our tests of HSE06 on 19 crystals without moments, the electronic permittivity was typically 2% from the measured one, and at worst 35% too low."}, "notes": ["The indices and the reflectance, at normal incidence, hold well below the gap and above the vibrations, and the polarisability is by Clausius and Mossotti's relation. A single permittivity is a mean over directions, and the single index and the reflectance follow from the mean electronic permittivity. The principal indices are listed lowest first, and the birefringence is their spread.", "Tensors have x along a and y in the plane of a and b, and a Born tensor is that of the atom at its site's listed position, with a row for each direction of the field. An element's sites are numbered in the structure's order.", "The structure's stability wasn't tested in HSE06.", "The remaining notes are on the crystal's structure and ground state.", "The gap in r²SCAN is typically 20 to 30% too narrow, by our tests."], "structure": {"cell": {"a": 6.779, "b": 8.196, "c": 8.654, "beta": 114.05}, "sites": [["La", "4e", 0.1185, 0.1939, 0.2284], ["S", "4e", 0.2763, 0.5823, 0.0647], ["Cl", "4e", 0.231, 0.0348, 0.9709], ["O", "4e", 0.1312, 0.6826, 0.1156], ["O", "4e", 0.1763, 0.5854, 0.8739], ["O", "4e", 0.2841, 0.089, 0.6175], ["O", "4e", 0.4921, 0.6529, 0.1274]], "relaxed_in": "r²SCAN", "starting_structure": "a calculated one from the Materials Project"}, "values": {"electronic_permittivity": 3.02, "refractive_index": 1.74, "principal_refractive_indices": [1.726, 1.736, 1.754], "birefringence": 0.027, "reflectance_below_the_gap": 0.073, "electronic_polarisability_Å3_per_formula_unit": 10.6, "electronic_permittivity_tensor": [[2.98, 0, -0.01], [0, 3.08, 0], [-0.01, 0, 3.01]], "born_charges_e": [{"site": "La", "mean": 4.25, "tensor": [[4.16, -0.08, -0.06], [0.2, 4.42, -0.35], [-0.1, -0.3, 4.17]]}, {"site": "S", "mean": 4.03, "tensor": [[4.43, 0.33, 0.3], [0.04, 3.88, -0.02], [0.39, 0.12, 3.78]]}, {"site": "Cl", "mean": -1.21, "tensor": [[-0.85, -0.14, 0.17], [-0.16, -1.41, -0.14], [0.2, -0.11, -1.37]]}, {"site": "O1", "mean": -1.73, "tensor": [[-2.32, 0.63, 0.47], [0.65, -1.46, -0.08], [0.5, -0.11, -1.4]]}, {"site": "O2", "mean": -1.8, "tensor": [[-1.19, 0.28, -0.17], [0.29, -1.66, -0.07], [-0.23, -0.13, -2.55]]}, {"site": "O3", "mean": -1.72, "tensor": [[-1.26, 0.56, 0.2], [0.5, -2.62, -0.52], [0.18, -0.45, -1.28]]}, {"site": "O4", "mean": -1.82, "tensor": [[-2.96, -0.69, -0.91], [-0.63, -1.15, -0.28], [-0.94, -0.31, -1.35]]}]}, "ground_state": {"method": "r²SCAN", "program": "dft", "energy_above_hull_meV_per_atom": 0, "magnetic_order": "none"}, "run_times": {"this_property": ["HSE06 single point (28 atoms, 6 k-points): 24 s on 16 vCPUs (Intel Xeon).", "HSE06 DFPT permittivity and Born charges with their ground state (28 atoms, 6 k-points, further k-points of its own for the field's response): 3.0 min on 16 vCPUs (Intel Xeon).", "Together these used 54 vCPU-minutes."]}}